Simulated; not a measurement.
{"formula": "MnTiWO6", "space_group": "P-31c", "property": "magnetocrystalline anisotropy and orbital moments", "method": {"name": "r²SCAN with spin–orbit coupling, in the projected form, by second variation, without the spins' canting", "program": "dft", "known_error": "On insulators with first-row d³ or high-spin d⁵ ions in our tests, it missed the measured anisotropy by up to 0.35 meV per magnetic atom. On eight of those in the DFT code, second variation missed by up to 0.13 meV, which was half of that crystal's measured value, and gave the wrong sign for one with a tiny anisotropy. r²SCAN has no unique form for spins that can tilt. On 60 random magnets with small cells, in the DFT code but with older PAW data and coarser k-meshes, the spin–orbit part in its multicollinear form, which we trust less, differed from the projected form's by a median of 21%, and had the other sign for 6."}, "notes": ["These values belong to the calculated collinear order, which may well not be the real one, and another order would have others.", "In the calculated order, spins are opposed in all of the Mn–Mn pairs at 4.59 Å and in none at 5.08 Å. The real crystal's pattern can be another.", "Spin–orbit coupling is added to the collinear state by second variation. In r²SCAN the spin moments within atomic spheres are Mn ±4.23 μB. This calculation leaves out the U, so its moments and gap differ from the ground state's. Without spin–orbit coupling, and on a rough k-mesh, the gap is about 2.0 eV.", "With so heavy an element, second variation can be a third off a self-consistent result.", "The anisotropy is for 0 K, and includes the dipolar energy.", "The remaining notes are on the crystal's structure and ground state.", "In our tests on oxides of divalent Mn or Ni, the gap in r²SCAN with a U was mostly too narrow, by up to 1.8 eV.", "r²SCAN+U can choose the wrong magnetic order, or give one to a crystal that really has none."], "caution": "Some of these results are doubtful; see the notes after them.", "structure": {"cell": {"a": 5.079, "c": 9.189}, "sites": [["Mn", "2b", 0, 0, 0], ["Ti", "2c", "1/3", "2/3", 0.25], ["W", "2d", "2/3", "1/3", 0.25], ["O", "12i", 0.006, 0.3613, 0.6363]], "relaxed_in": "r²SCAN+U (U = 1.7 eV on Mn, 1.4 eV on Ti and 3 eV on W)", "starting_structure": "a calculated one from the Alexandria database"}, "values": {"anisotropy_constant_MJ_per_m3": -0.27, "anisotropy_energy_meV_per_magnetic_atom": -0.17, "easy_plane_at_right_angles_to": "c", "direction_is_clear_of_the_known_error": false}, "ground_state": {"method": "r²SCAN+U", "program": "dft", "energy_above_hull_meV_per_atom": 61, "magnetic_order": "antiferromagnetic"}, "notes_on_the_results": {"notes": ["The spins come out lying in the plane at right angles to c. Along c they cost 0.172 meV per magnetic atom more, so K = −0.269 MJ/m³, to within about 0.001 from the k-points and their smearing. In our tests on insulators semilocal functionals have missed by as much as this K, so which direction is easiest is in some doubt.", "In meV per magnetic atom, the energy along [1 −1 0] less that along c is made of −0.091 from spin–orbit coupling in second variation and −0.082 from the dipolar fields between the atoms (without a sample's shape). Half the change in each element's spin–orbit energy is Mn −0.059, Ti −0.001, W −0.038, O +0.005. That splits what two elements cause together equally between them, and would add up to the first part if second order were exact.", "Orbital moments projected on orthogonalised (Löwdin) atomic orbitals are all under 0.002 μB.", "The dipolar part is summed over the spin density of the run without spin–orbit coupling. It leaves out each atom's field on itself, taking an atom to be all the points that lie nearest to it. With touching spheres as the atoms, it would be −0.080 meV per magnetic atom, in place of −0.082.", "In its projected form, r²SCAN sees the spin density only along the direction that is being tested, so a tilt of the spins away from that direction has no exchange field. Symmetry lets the spins cant when they lie along some of these directions. The projected form leaves out the energy of that canting, which can exceed the whole anisotropy, and reverse its sign. Second variation in the multicollinear form, which includes canting but can also give an ion a false anisotropy, above all one of spin ½, would make the whole energy along [1 −1 0] less that along c −0.188 meV per magnetic atom, in place of −0.172.", "The finest k-mesh has 384 points, with a smearing of 0.05 eV. The directions are compared by their free energies at that smearing. The PAW data and the cutoff, of 594 eV, are the defaults of the DFT code."]}, "run_times": {"this_property": ["r²SCAN single point (18 atoms, 48 k-points, spin-polarised): 26 s on 4 vCPUs (Intel Xeon).", "NumPy and SciPy, dipolar sum over the spin density: 21 s on 4 vCPUs (Intel Xeon).", "r²SCAN single point with force-theorem magnetic anisotropy, continued from the converged state, 2 runs (18 atoms, 48 k-points, 384-point k-mesh for the non-self-consistent bands, spin-polarised): 3.9 to 4.2 min each on 4 vCPUs (Intel Xeon).", "Together these used 35 vCPU-minutes."]}}